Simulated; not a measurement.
{"material": "amorphous Si₈₉N₁₁ at 2.512 g/cm³", "nominal_atomic_percent": {"N": 11.0, "Si": 89.0}, "how_its_cells_were_made": "Learned potentials (NEPs) cooled 6 melts of about 100 atoms (starting temperature 2500 to 2900 K) at 4.7 to 320 K/ps, at the stated density. Of several coolings of each, the amorphous one of lowest energy was annealed by the learned potential PET-MAD. The amorphous ones were 6 from NEP89. VASP, in r²SCAN+rVV10 without spin, then relaxed each glass's atoms at 0 K. Springs hindered gas molecules from forming while it was hot. The density is an input. So fast a quench leaves far more dangling bonds than a real film has, and the composition may really crystallise or unmix.", "cell": "Number 4 of 6. One cell's values scatter about the glass's.", "atoms_in_the_cell": {"N": 10, "Si": 87}, "structure": {"method": "A learned potential's quench, last relaxed in r²SCAN+rVV10 by our DFT code.", "cubic_cell_side_angstrom": 11.953, "positions_angstrom": {"N": [[10.7, 4.13, 10.53], [0.19, 4.73, 6.11], [0.75, 3.53, 0.67], [11.57, 5.88, 8.63], [2.43, 10.68, 4.87], [0.48, 0.77, 1.02], [11.3, 3.09, 8.11], [9.86, 7.87, 2.73], [2.76, 1.93, 11.65], [0.26, 1.74, 10.37]], "Si": [[5.84, 8.4, 4.37], [2.53, 4.69, 8.4], [5.96, 8.25, 8.66], [3.71, 3.39, 11.77], [11.64, 3.37, 5.06], [0.47, 9.78, 2.38], [8.28, 4.92, 4.71], [0.79, 6.11, 5.25], [6.51, 6.26, 3.99], [1.26, 0.7, 2.61], [3.33, 11.69, 2.0], [0.88, 10.58, 5.68], [0.29, 4.5, 7.81], [7.99, 3.87, 6.75], [0.17, 5.69, 3.12], [3.03, 6.58, 5.42], [2.05, 7.02, 11.75], [3.05, 5.24, 10.56], [3.64, 7.97, 3.66], [3.77, 10.76, 11.87], [2.74, 1.69, 6.01], [4.75, 5.04, 5.01], [0.59, 10.36, 10.39], [6.85, 10.11, 9.81], [8.95, 11.1, 9.98], [5.87, 9.74, 11.86], [7.05, 3.27, 3.56], [6.05, 11.54, 8.15], [11.24, 4.38, 0.22], [10.91, 8.91, 9.6], [11.88, 11.11, 0.55], [9.57, 11.24, 0.26], [2.63, 6.97, 7.66], [3.27, 0.67, 10.51], [6.8, 1.93, 10.49], [9.48, 0.37, 3.56], [0.88, 0.53, 7.1], [5.09, 1.19, 2.38], [8.58, 7.3, 6.39], [11.85, 8.32, 5.77], [11.53, 7.69, 2.24], [10.15, 10.99, 7.95], [3.79, 4.58, 1.8], [10.21, 5.59, 9.68], [6.29, 5.97, 8.65], [7.76, 10.02, 1.18], [3.98, 2.98, 7.61], [6.7, 8.84, 6.52], [6.92, 10.11, 3.33], [8.51, 5.63, 8.12], [5.81, 11.95, 4.22], [8.72, 7.88, 1.39], [9.61, 3.41, 1.5], [1.14, 0.46, 9.45], [8.78, 10.37, 4.63], [5.51, 7.44, 0.32], [0.31, 7.43, 8.3], [3.79, 11.56, 5.52], [5.32, 5.74, 10.71], [11.63, 11.44, 3.86], [2.62, 9.96, 3.3], [1.61, 2.56, 3.98], [3.67, 8.69, 8.81], [4.98, 1.43, 9.11], [11.0, 1.97, 6.77], [6.01, 3.7, 11.61], [2.51, 9.12, 10.79], [3.63, 6.88, 1.56], [8.69, 1.65, 6.97], [6.7, 0.75, 0.66], [7.44, 4.12, 1.42], [7.72, 1.34, 4.8], [10.13, 8.74, 7.37], [10.21, 4.38, 3.52], [8.01, 10.82, 6.83], [5.72, 4.39, 7.0], [4.48, 10.18, 7.25], [11.73, 6.69, 0.21], [1.57, 4.11, 2.15], [8.89, 1.17, 1.41], [7.04, 6.37, 1.73], [9.83, 7.45, 11.1], [8.78, 1.43, 9.38], [1.04, 2.0, 11.9], [9.78, 8.26, 4.45], [4.7, 3.29, 3.48], [10.87, 2.62, 9.7]]}}, "density": {"method": "It's an input.", "g_per_cm3": 2.51}, "pressure": {"method": "The static pressure at that density, in r²SCAN+rVV10 by our DFT code.", "known_error": "It was within 1.5 GPa of VASP's in 19 films. It depends on the quench, and isn't a prediction of a deposited film's stress.", "gpa": 3.3}, "thermal_conductivity": {"method": "Calculated by the harmonic theory of Allen and Feldman, in r²SCAN+rVV10 without spin, by our plane-wave PAW DFT code. That relaxed the cell's atoms again at its volume, to 0.003 eV/Å, and found its force constants by perturbation theory, at 500 eV and the k-point (¼, ¼, ¼). They were interpolated to 4×4×4 wavevectors. The long-ranged forces of the Born charges are left out in this cell, where the filled and empty levels at that k-point, which may be a defect's, lie within 0.5 eV, and the levels there are smeared by 0.05 eV. A mode's diffusivity sums its couplings to the others by the heat flux, and we gave that sum's delta function a Gaussian's standard deviation of 1.2 meV, which is four spacings of the lower half of the modes. The modes have Bose–Einstein statistics, and the structure is frozen at every temperature. Anharmonicity, the long free paths of sound waves, any electrons' heat and a film's interfaces are left out.", "known_error": "It failed its check, and can read far too low. For 17 films of silicon nitride, silicon and carbon at room temperature, it gave a median 0.7 of the measured value, and 0.4 to 1.0 for eight in ten. It told them apart no better than one constant does. Hydrogenated silicon came out at a third of the measured value, and a bulk diamond-like carbon at under a tenth. Three carbon films read 0.8 to 1.5 at room temperature, and 0.4 to 0.9 at 100 K.", "cautions": ["Some of these results are doubtful; see the notes after them."], "at_300_k_w_per_m_k": 0.791, "along_x_y_and_z_at_300_k_w_per_m_k": [0.717, 0.78, 0.878], "by_temperature_w_per_m_k": {"100 K": 0.451, "150 K": 0.608, "200 K": 0.7, "250 K": 0.756, "300 K": 0.791, "400 K": 0.831, "500 K": 0.851, "600 K": 0.862}, "notes_on_the_results": {"cautions": ["In this cell, halving or doubling the Gaussian changes the value at 100 K by 13%."]}}, "run_times": ["r²SCAN+rVV10 relaxation, perturbation theory and Allen–Feldman sums in our DFT code (97 atoms): 576 s on 16 vCPUs (AMD EPYC)."]}